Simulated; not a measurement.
{"material": "amorphous B₀.₇Hf₀.₃O₁N₀.₄₃ on monolayer MoS₂", "family": "amorphous insulators on monolayer channels", "design": {"channel": "MoS2", "host": "B", "guest": "Hf", "share": 0.3, "nitrogen": 0.3}, "what": "one cell of amorphous B₀.₇Hf₀.₃O₁N₀.₄₃", "formula": "Hf15B35N21O51", "method": "Quenched from the melt with the learned potential PET-MAD, which also gave the vibrations, and relaxed with its cell in r²SCAN (our DFT code). The gap with vibrations is from one snapshot, so its difference from the gap at rest is noisy. A gap is at Γ. It passes over one filled level for every 20 anions, and up to as many empty ones that are spread over fewer than ten atoms. The optical permittivity is from r²SCAN in VASP.", "check_against_measurements": {"summary": "This method failed its check, against 20 barriers for holes by photoemission on MoS₂ and WS₂ of one or more layers. A change of insulator was 1.31 eV off (root mean square), where 0.5 was allowed and predicting no change gives 1.28. The values were 1.0 eV off, and the worst, one each of TiO₂ and ZnO, 2.5 eV. Three changes of channel on silica were 0.95 eV off, against 0.57. Six conduction edges by internal photoemission were from 0.4 eV too low to 1.4 eV too high. These figures are from before hydrogen was tethered to the anions in the melt. The channel's gap, which the barrier for electrons subtracts, is unchecked, as are the density, the permittivity and the bonds.", "properties": {}}, "caveats": ["By our own rule, a cell is partly crystallised if its cations' strongest Bragg peak is over half a perfect crystal's. Glassy ones have 0.15 to 0.4 of it, and some lie between.", "The hybrid's gaps of these glasses can miss those of real films by about 2 eV either way. Silica's is 9.9 eV against a measured 8.9 (Afanas'ev and Stesmans, 2000)."], "quench_ps": 14.1, "partly_crystallised": false, "density_g_cm3": 4.491, "optical_permittivity_zz": 3.214, "gap_ev": {"r2scan": 4.174, "hse06": 4.972, "dielectric_dependent_pbe0": 6.285, "dielectric_dependent_pbe0_with_vibrations": 6.46}, "cations": {"B": {"anions_around": 2.943, "median_bond_angstrom": 1.399}, "Hf": {"anions_around": 6.0, "median_bond_angstrom": 2.119}}, "largest_force_left_ev_angstrom": 0.056, "structure_from_learned_potential": {"lattice_angstrom": [[11.654, 0.0, 0.0], [0.0, 11.654, 0.0], [0.0, 0.0, 11.654]], "sites_fractional": [["O", 0.0477, 0.7531, 0.4343], ["Hf", 0.0326, 0.0264, 0.0841], ["O", 0.6606, 0.6325, 0.2185], ["Hf", 0.2984, 0.9318, 0.6964], ["Hf", 0.9714, 0.7703, 0.271], ["B", 0.7833, 0.0786, 0.3439], ["B", 0.4672, 0.6032, 0.9541], ["O", 0.2903, 0.779, 0.2931], ["N", 0.5445, 0.5874, 0.0512], ["O", 0.6651, 0.0964, 0.3161], ["B", 0.6088, 0.4293, 0.6395], ["B", 0.7049, 0.5502, 0.5933], ["Hf", 0.3222, 0.9439, 0.2426], ["B", 0.8843, 0.7104, 0.0071], ["O", 0.294, 0.8075, 0.8306], ["O", 0.2607, 0.5718, 0.4452], ["B", 0.5566, 0.9832, 0.6588], ["O", 0.1092, 0.9747, 0.4321], ["B", 0.9806, 0.5477, 0.851], ["O", 0.4668, 0.9364, 0.3277], ["O", 0.8686, 0.1191, 0.2761], ["B", 0.8079, 0.2406, 0.6609], ["B", 0.2209, 0.3028, 0.9741], ["Hf", 0.5781, 0.9329, 0.2006], ["B", 0.1118, 0.2557, 0.1601], ["B", 0.0579, 0.429, 0.5456], ["B", 0.7108, 0.5257, 0.2133], ["Hf", 0.0374, 0.8923, 0.5611], ["O", 0.8874, 0.9918, 0.0194], ["O", 0.3052, 0.3862, 0.9492], ["O", 0.3999, 0.1678, 0.9861], ["O", 0.1229, 0.4323, 0.641], ["B", 0.7657, 0.3583, 0.2948], ["O", 0.6026, 0.7055, 0.798], ["O", 0.1272, 0.0713, 0.9495], ["N", 0.0992, 0.3881, 0.4384], ["O", 0.5295, 0.7741, 0.1505], ["B", 0.9033, 0.552, 0.6179], ["O", 0.0414, 0.1454, 0.7772], ["N", 0.442, 0.0013, 0.1092], ["N", 0.8625, 0.8344, 0.5499], ["O", 0.3625, 0.0087, 0.8627], ["B", 0.4327, 0.1226, 0.0918], ["B", 0.9008, 0.2087, 0.2041], ["B", 0.5799, 0.668, 0.139], ["B", 0.4156, 0.2927, 0.3923], ["N", 0.4924, 0.5375, 0.8484], ["Hf", 0.6857, 0.839, 0.8419], ["O", 0.3165, 0.5166, 0.1747], ["O", 0.8109, 0.1905, 0.5621], ["N", 0.2095, 0.2787, 0.09], ["O", 0.275, 0.8559, 0.0928], ["O", 0.2527, 0.6069, 0.7964], ["O", 0.5562, 0.3406, 0.6917], ["B", 0.411, 0.1134, 0.8812], ["O", 0.5098, 0.2202, 0.3748], ["B", 0.0547, 0.6374, 0.1236], ["B", 0.0976, 0.2854, 0.3794], ["Hf", 0.4639, 0.3632, 0.846], ["O", 0.7016, 0.4308, 0.5638], ["N", 0.9112, 0.6398, 0.9075], ["O", 0.363, 0.358, 0.3075], ["N", 0.8306, 0.3108, 0.1978], ["O", 0.372, 0.2947, 0.4977], ["O", 0.0464, 0.9015, 0.1998], ["B", 0.8073, 0.9086, 0.0521], ["O", 0.8281, 0.8328, 0.341], ["O", 0.7606, 0.4767, 0.3076], ["N", 0.3698, 0.6791, 0.965], ["N", 0.5981, 0.5516, 0.6604], ["O", 0.1058, 0.9593, 0.7129], ["O", 0.4481, 0.2023, 0.1721], ["B", 0.8854, 0.6681, 0.7922], ["O", 0.949, 0.4751, 0.5439], ["N", 0.8069, 0.2826, 0.7619], ["N", 0.8039, 0.8041, 0.9857], ["B", 0.8291, 0.8898, 0.4441], ["B", 0.8251, 0.7406, 0.612], ["O", 0.2983, 0.0917, 0.6438], ["O", 0.2168, 0.0704, 0.2905], ["B", 0.1099, 0.1545, 0.871], ["O", 0.2207, 0.824, 0.5776], ["O", 0.6548, 0.9523, 0.7171], ["N", 0.6982, 0.4531, 0.1127], ["O", 0.0847, 0.1744, 0.413], ["Hf", 0.2028, 0.4797, 0.3193], ["B", 0.7786, 0.3566, 0.0927], ["B", 0.5628, 0.6001, 0.7675], ["O", 0.4613, 0.9103, 0.6617], ["Hf", 0.4022, 0.8708, 0.9702], ["B", 0.8027, 0.2992, 0.8748], ["B", 0.2993, 0.6918, 0.8584], ["B", 0.6206, 0.2049, 0.3502], ["N", 0.9525, 0.0425, 0.6129], ["N", 0.8148, 0.0149, 0.4473], ["N", 0.8015, 0.6221, 0.5784], ["Hf", 0.4232, 0.202, 0.631], ["B", 0.137, 0.074, 0.3778], ["O", 0.7357, 0.9377, 0.1389], ["N", 0.9401, 0.6835, 0.1179], ["B", 0.8615, 0.0799, 0.5449], ["N", 0.9424, 0.5783, 0.7304], ["N", 0.1109, 0.6226, 0.2405], ["O", 0.0572, 0.4708, 0.8828], ["O", 0.6971, 0.2933, 0.3632], ["O", 0.5451, 0.0866, 0.6028], ["B", 0.0306, 0.0544, 0.7048], ["Hf", 0.2651, 0.6792, 0.1315], ["O", 0.5662, 0.8918, 0.9461], ["O", 0.52, 0.3819, 0.0221], ["O", 0.1633, 0.2621, 0.8797], ["Hf", 0.2143, 0.7295, 0.4358], ["O", 0.3361, 0.3464, 0.7346], ["O", 0.8306, 0.7581, 0.7383], ["B", 0.5922, 0.4727, 0.0555], ["Hf", 0.3723, 0.3521, 0.1296], ["Hf", 0.2, 0.446, 0.7841], ["O", 0.4705, 0.178, 0.8069], ["O", 0.1263, 0.3124, 0.2642], ["O", 0.1325, 0.6435, 0.0347], ["N", 0.7946, 0.3138, 0.9827], ["N", 0.009, 0.1906, 0.1436]]}, "structure_after_r2scan": {"lattice_angstrom": [[11.211, -0.052, -0.465], [-0.052, 11.514, -0.06], [-0.465, -0.06, 11.953]], "sites_fractional": [["O", 0.9938, 0.7757, 0.3928], ["Hf", 0.0148, 0.0256, 0.0779], ["O", 0.6993, 0.6493, 0.2065], ["Hf", 0.2833, 0.9117, 0.688], ["Hf", 0.8938, 0.7928, 0.2446], ["B", 0.7951, 0.0866, 0.3429], ["B", 0.4683, 0.597, 0.9594], ["O", 0.2845, 0.7959, 0.2869], ["N", 0.555, 0.5857, 0.0561], ["O", 0.6746, 0.1052, 0.3011], ["B", 0.5968, 0.4229, 0.6541], ["B", 0.6869, 0.545, 0.6002], ["Hf", 0.337, 0.955, 0.237], ["B", 0.8798, 0.701, 0.9975], ["O", 0.2964, 0.7996, 0.8276], ["O", 0.257, 0.5998, 0.4423], ["B", 0.5448, 0.9795, 0.6509], ["O", 0.1041, 0.9778, 0.4185], ["B", 0.9716, 0.5388, 0.8456], ["O", 0.4833, 0.9274, 0.3322], ["O", 0.8864, 0.1217, 0.2852], ["B", 0.8027, 0.2429, 0.671], ["B", 0.2269, 0.3011, 0.9872], ["Hf", 0.6047, 0.9248, 0.2276], ["B", 0.1272, 0.2555, 0.1689], ["B", 0.0568, 0.4327, 0.539], ["B", 0.7479, 0.5377, 0.2028], ["Hf", 0.0181, 0.8996, 0.5391], ["O", 0.852, 0.0092, 0.0118], ["O", 0.3129, 0.3842, 0.9608], ["O", 0.4306, 0.1654, 0.9837], ["O", 0.1125, 0.4148, 0.6417], ["B", 0.7841, 0.3655, 0.2889], ["O", 0.5752, 0.7094, 0.8021], ["O", 0.1257, 0.0624, 0.9634], ["N", 0.1037, 0.3999, 0.4357], ["O", 0.5377, 0.7758, 0.1461], ["B", 0.8944, 0.5518, 0.6097], ["O", 0.0468, 0.1303, 0.7845], ["N", 0.4679, 0.0048, 0.1182], ["N", 0.8328, 0.8377, 0.548], ["O", 0.3596, 0.0027, 0.8666], ["B", 0.4591, 0.1257, 0.094], ["B", 0.9163, 0.2082, 0.2109], ["B", 0.5971, 0.6737, 0.1349], ["B", 0.4285, 0.2912, 0.3984], ["N", 0.492, 0.5272, 0.8584], ["Hf", 0.6784, 0.8412, 0.8312], ["O", 0.3331, 0.5278, 0.1857], ["O", 0.7958, 0.1942, 0.5721], ["N", 0.2228, 0.2826, 0.1013], ["O", 0.2844, 0.8622, 0.0897], ["O", 0.2427, 0.5969, 0.8007], ["O", 0.549, 0.334, 0.7069], ["B", 0.4228, 0.1027, 0.8825], ["O", 0.5231, 0.2175, 0.3829], ["B", 0.0499, 0.6422, 0.1353], ["B", 0.113, 0.293, 0.3823], ["Hf", 0.4685, 0.3455, 0.8609], ["O", 0.6796, 0.4236, 0.572], ["N", 0.9022, 0.6299, 0.8994], ["O", 0.3847, 0.3667, 0.3154], ["N", 0.8489, 0.3127, 0.2012], ["O", 0.3762, 0.2854, 0.495], ["O", 0.012, 0.9005, 0.1877], ["B", 0.8049, 0.9024, 0.0397], ["O", 0.7439, 0.8559, 0.3468], ["O", 0.7886, 0.4859, 0.3003], ["N", 0.3694, 0.6744, 0.969], ["N", 0.5903, 0.546, 0.676], ["O", 0.0935, 0.9394, 0.7098], ["O", 0.4695, 0.212, 0.1716], ["B", 0.873, 0.6611, 0.785], ["O", 0.9474, 0.489, 0.5317], ["N", 0.815, 0.2846, 0.7708], ["N", 0.8119, 0.8043, 0.9678], ["B", 0.789, 0.9, 0.4509], ["B", 0.8026, 0.7394, 0.6075], ["O", 0.2805, 0.0772, 0.6454], ["O", 0.2267, 0.0714, 0.2948], ["B", 0.1125, 0.1433, 0.883], ["O", 0.1877, 0.8172, 0.5574], ["O", 0.6527, 0.9541, 0.708], ["N", 0.7321, 0.4653, 0.1036], ["O", 0.1058, 0.1816, 0.4171], ["Hf", 0.2198, 0.4866, 0.3256], ["B", 0.8054, 0.3609, 0.0927], ["B", 0.5508, 0.595, 0.7772], ["O", 0.4506, 0.9002, 0.6537], ["Hf", 0.4134, 0.8698, 0.9752], ["B", 0.8181, 0.2988, 0.8819], ["B", 0.2962, 0.6851, 0.8605], ["B", 0.6293, 0.2131, 0.3417], ["N", 0.9606, 0.0549, 0.6066], ["N", 0.8164, 0.0251, 0.4475], ["N", 0.7817, 0.6188, 0.5721], ["Hf", 0.4047, 0.1955, 0.6367], ["B", 0.1454, 0.0771, 0.3762], ["O", 0.7659, 0.8945, 0.1471], ["N", 0.9262, 0.6754, 0.1157], ["B", 0.8598, 0.093, 0.5473], ["N", 0.9311, 0.5709, 0.7259], ["N", 0.1201, 0.6224, 0.245], ["O", 0.0489, 0.4583, 0.8809], ["O", 0.7062, 0.3067, 0.35], ["O", 0.5259, 0.0828, 0.5974], ["B", 0.0341, 0.0449, 0.7061], ["Hf", 0.2706, 0.6864, 0.1352], ["O", 0.5783, 0.9046, 0.9424], ["O", 0.54, 0.3787, 0.0303], ["O", 0.1635, 0.2541, 0.8949], ["Hf", 0.1736, 0.7401, 0.3952], ["O", 0.3264, 0.3281, 0.7491], ["O", 0.8145, 0.7532, 0.7315], ["B", 0.6137, 0.4749, 0.0553], ["Hf", 0.391, 0.3659, 0.1394], ["Hf", 0.1904, 0.433, 0.7885], ["O", 0.4773, 0.1629, 0.8051], ["O", 0.1422, 0.3158, 0.2707], ["O", 0.1229, 0.6506, 0.0465], ["N", 0.8182, 0.3108, 0.9885], ["N", 0.0204, 0.1863, 0.1505]]}, "run_times": ["r²SCAN and HSE06 on the channel in our DFT code, 2 runs (3 to 12 atoms): 8 to 30 s each on 16 vCPUs (AMD EPYC, Intel Xeon).", "melt, quench and vibrations of the glass with PET-MAD, 6 runs (122 atoms): 2,668 to 2,915 s each on 4 vCPUs (AMD EPYC).", "r²SCAN relaxation of the glass in our DFT code, 6 runs (122 atoms): 206 to 900 s each on 16 vCPUs (AMD EPYC).", "levels of the glass in our DFT code, once with HSE06 and twice with dielectric-dependent PBE0, 6 runs (122 atoms): 377 to 585 s each on 16 vCPUs (AMD EPYC, Intel Xeon).", "melt and quench of the film with PET-MAD, 16 runs (148 atoms): 1,436 to 3,678 s each on 4 vCPUs (AMD EPYC, Intel Xeon).", "relaxation of the sheet on the film with PET-MAD and D3, 16 runs (184 atoms): 449 to 815 s each on 4 vCPUs (AMD EPYC).", "r²SCAN+rVV10 relaxation of the stack in our DFT code, 16 runs (184 atoms): 86 to 371 s each on 16 vCPUs (AMD EPYC, Intel Xeon)."]}